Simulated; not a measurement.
{"formula": "Ca2Mn3O8", "space_group": "C2/m", "property": "surface energy and band edges", "of": {"face": "(1 0 0)", "termination": "Ca, with 4 O at 1.29 Å beneath it as cut"}, "method": {"name": "r²SCAN+U (U = 1.7 eV on Mn) on a slab, with HSE06 for the band edges that are marked so", "program": "dft", "known_error": "Magnets with a gap are untested, and on ten faces of other crystals ionisation energies were on average 0.8 eV too low in r²SCAN and 0.4 eV off in HSE06, and up to 1.7 and 1.1 too low. No slab in those tests had a U."}, "notes": ["The slab was started in the crystal's magnetic order, and no other was tried at the face.", "The moments are sizes, for each element's outermost atoms, however deep those lie. Each is within a sphere whose radius is about 0.4 of its atom's shortest bond, so a change in that bond at the face changes the value by that alone.", "The cut breaks 20.8 Ca–O (2.37 to 2.42 Å) bonds per nm², for the two new faces together.", "With a U, the d or f electrons at a face may have several states, and no other was sought.", "The slab is bare and stoichiometric. A learned potential (PET-OMat) chose its cut and starting positions, from which r²SCAN+U relaxed it, with its middle held. A reconstruction may have been missed.", "The remaining notes are on the crystal's structure and ground state.", "In our tests on oxides, the gap in r²SCAN with a U missed measured ones by 0.5 eV on average, and was about as often too wide as too narrow.", "r²SCAN+U can choose the wrong magnetic order, or give one to a crystal that really has none."], "caution": "The crystal's structure or ground state is in some doubt; see the notes after the results.", "structure": {"cell": {"a": 11.019, "b": 5.841, "c": 4.948, "beta": 109.65}, "sites": [["Ca", "4i", 0.2758, 0, 0.8347], ["Mn", "2a", 0, 0, 0], ["Mn", "4h", 0, 0.2588, 0.5], ["O", "4i", 0.0965, 0, 0.4023], ["O", "4i", 0.3973, 0, 0.5421], ["O", "8j", 0.1004, 0.2223, 0.8912]], "relaxed_in": "r²SCAN+U (U = 1.7 eV on Mn)", "starting_structure": "a measured one from the Crystallography Open Database", "slab": {"atoms": 39, "thickness_A": 15.6, "surface_cell": {"a": 4.95, "b": 5.84, "gamma": 90.0}}}, "values": {"surface_energy_J_per_m2": 1.12, "ionisation_energy_eV": 3.13, "electron_affinity_eV": 1.09, "ionisation_energy_hse06_eV": 3.95, "electron_affinity_hse06_eV": 0.61, "gap_at_face_eV": 2.04, "tensile_surface_stress_averaged_over_directions_N_per_m": -1.0, "outer_atoms_move_out_from_slab_middle_A": {"Ca": -0.37}, "moment_within_spheres_of_topmost_atoms_μB": {"Mn": 2.61}, "their_moment_within_spheres_in_the_crystal_μB": {"Mn": 2.61}}, "ground_state": {"method": "r²SCAN+U", "program": "dft", "energy_above_hull_meV_per_atom": 0, "magnetic_order": "ferromagnetic", "kind_of_order_is_decided_in_this_method": false}, "notes_on_the_results": {"notes": ["The remaining notes are on the crystal's structure and ground state.", "The magnetic order is undecided, since the lowest states are too close to rank with confidence.", "The gap depends on the order: in r²SCAN+U and on the same k-points, another state, with opposed spins and no net moment, has a gap that is 0.08 eV wider."]}, "run_times": {"this_property": ["The learned potential PET-OMat, first guess at the structure, which DFT may not use (13 atoms): 9 s on 4 vCPUs (Intel Xeon).", "The learned potential PET-OMat, screening and relaxations of candidate slabs, 3 runs (at most 96 atoms): from 44 s (1 face) to 5.6 min (15 faces) on 16 vCPUs, summing to 7.8 min.", "r²SCAN+U relaxation in a fixed cell, 6 runs (spin-polarised, cell with vacuum): from 24 s (26 atoms, 12 k-points, 5 steps) to 67 s (78 atoms, 9 k-points, 4 steps) on 16 vCPUs, summing to 4.5 min.", "r²SCAN+U single point, 5 runs (spin-polarised): from 13 s (13 atoms, 81 k-points) to 58 s (52 atoms, 9 k-points, cell with vacuum) on 4 vCPUs, summing to 2.1 min.", "r²SCAN+U single point, 7 runs (spin-polarised, cell with vacuum): from 16 s (39 atoms, 6 k-points) to 57 s (78 atoms, 9 k-points) on 16 vCPUs (AMD EPYC), summing to 3.6 min.", "r²SCAN+U single point with band energies, 3 runs (spin-polarised, cell with vacuum): from 51 s (39 atoms, 20 k-points, bands at 28 k-points) to 2.2 min (78 atoms, 9 k-points, bands at 20 k-points) on 16 vCPUs (AMD EPYC), summing to 5.2 min.", "r²SCAN+U single point with band energies (13 atoms, 48 k-points, bands at 1 k-point, spin-polarised): 12 s on 4 vCPUs (AMD EPYC).", "HSE06 single point with band energies (13 atoms, 48 k-points, bands at 4 k-points, spin-polarised): 25 s on 16 vCPUs (AMD EPYC).", "HSE06 single point, 3 runs (spin-polarised, cell with vacuum): from 12 min (26 atoms, 9 k-points) to 41 min (52 atoms, 4 k-points) on 16 vCPUs (AMD EPYC), summing to 73 min.", "Together these used 25 vCPU-hours.", "These runs were for 3 cuts of its faces together."]}}